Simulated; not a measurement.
{"formula": "MnPdTe6", "space_group": "R-3", "property": "band gap", "method": {"name": "HSE06, without phonons or spin–orbit coupling", "program": "dft", "known_error": "In our tests HSE06 left no gap in two magnets that are measured to have one of about 1 eV or more."}, "notes": ["The calculation keeps the crystal's symmetry, so it could miss a gap that needs orbitals or charges to order, or atoms to pair.", "The remaining notes are on the crystal's structure and ground state.", "r²SCAN+rVV10 can give a metal moments that are too large, or that the real one lacks, and can choose the wrong order."], "values": {"band_gap_eV": 0.0}, "structure": {"cell": {"a": 6.713, "c": 15.794}, "sites": [["Mn", "3a", 0, 0, 0], ["Pd", "3b", 0, 0, 0.5], ["Te", "18f", 0.0062, 0.3101, 0.7488]], "relaxed_in": "r²SCAN+rVV10", "starting_structure": "a calculated one from the Alexandria database"}, "ground_state": {"method": "r²SCAN+rVV10", "program": "dft", "energy_above_hull_meV_per_atom": 124, "band_gap_eV": 0.0, "band_gap_with_spin_orbit_eV": 0.0, "magnetic_order": "ferromagnetic"}, "notes_on_the_results": {"notes": ["Neither spin has a gap at the Fermi level in HSE06."]}, "run_times": {"this_property": ["HSE06 single point with band energies, 2 runs (8 atoms, 4×4×4 k-mesh, bands at 6 k-points, spin-polarised): 59 to 64 s each on 16 vCPUs (AMD EPYC).", "PBEsol+U single point, 2 runs (8 atoms, 16 k-points, spin-polarised): 3 to 6 s each on 4 vCPUs (AMD EPYC).", "PBEsol+U search for the lowest filling of the orbitals (8 atoms, 16 k-points, spin-polarised, light settings): 5 s on 4 vCPUs (AMD EPYC).", "Together these used 34 vCPU-minutes."]}}